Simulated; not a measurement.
{"formula": "EuIrGe3", "space_group": "I4mm", "property": "relaxed structure and ground state", "method": {"name": "PBE", "program": "dft", "in_general": "The crystal is relaxed with density functional theory in a plane-wave PAW code, using PBE, a GGA functional, with spin. DFT starts from a learned potential's guess (PET-MAD or PET-OMat) where that lies near the starting structure, and from the starting structure too where the guess goes far. A few collinear magnetic orders are tried wherever a moment survives, and the relaxation keeps the starting symmetry unless such an order lowers it. All this is at 0 K, for perfectly ordered crystals, without zero-point energy, spin–orbit coupling, a Hubbard U or long-range dispersion forces."}, "notes": ["Eu's 4f electrons are in the valence. Functionals often place such levels poorly, and we haven't tested PBE on them."], "structure": {"cell": {"a": 4.456, "c": 10.139}, "sites": [["Eu", "2a", 0, 0, 0], ["Ir", "2a", 0, 0, 0.3465], ["Ge", "2a", 0, 0, 0.5833], ["Ge", "4b", 0, 0.5, 0.2415]], "relaxed_in": "PBE", "starting_structure": "a calculated one from the Materials Project", "before_relaxation": {"space_group": "I4mm", "cell": {"a": 4.472, "c": 10.135}, "sites": [["Eu", "2a", 0, 0, 0], ["Ir", "2a", 0, 0, 0.3474], ["Ge", "2a", 0, 0, 0.584], ["Ge", "4b", 0, 0.5, 0.2447]]}}, "values": {"volume_Å3_per_atom": 20.13, "density_g_per_cm3": 9.27, "formation_energy_eV_per_atom": -0.605, "band_gap_eV": 0.0, "magnetic_order": "antiferromagnetic", "net_spin_moment_μB_per_formula_unit": 0.0, "largest_atomic_spin_moment_μB": 6.7}, "notes_on_the_results": {"notes": ["Relaxed EuIrGe₃: space group I4mm, 5 atoms in the primitive cell, 20.13 Å³ per atom, 9.27 g/cm³", "Neighbours: Eu has 12 Ge (4 at 3.26, 4 at 3.31 and 4 at 3.44 Å) and 5 Ir at 3.51 Å. Ir has 5 Ge (1 at 2.40 and 4 at 2.47 Å) and 5 Eu at 3.51 Å. Ge1 has 1 Ir at 2.40 Å, 4 Ge at 2.75 Å and 4 Eu at 3.26 Å. Ge2 has 2 Ir at 2.47 Å (129° apart), 2 Ge at 2.75 Å and 4 Eu (2 at 3.31 and 2 at 3.44 Å) [4 more Ge at 3.15 Å].", "Formation energy: −0.605 eV per atom, from bcc Eu (space group Im-3m, antiferromagnetic in PBE), fcc Ir (space group Fm-3m) and Ge (space group Fd-3m).", "Magnetism: undecided, since the lowest states are too close to rank with confidence. One has a net moment of 6.8 μB per formula unit, and the results here are for another, which is antiferromagnetic, with no net moment. Spins are opposed in all of the Eu–Eu pairs at 4.46 Å and in half at 5.97 Å. The spins form alternating (110) layers, 3.2 Å apart. The moments within atomic spheres, whose radii are about 0.4 of each atom's shortest bond and so grow with it, are Eu ±6.70 μB.", "This is the lowest state found from four collinear starts. On the structure relaxed from parallel spins, rougher runs with fewer k-points give the states these energies in meV per Eu, by the share of Eu–Eu pairs that are opposed: this order (all at 4.46 Å and half at 5.97 Å), −6.3; half at 4.46 Å and half at 5.97 Å, −6.1; none at 4.46 Å and all at 5.97 Å, −5.3; parallel, 0. With the full k-points, and relaxed only where that promised a gain, this state lies 2.3 meV per Eu below parallel spins. Relaxing this order promised next to no gain, so its structure is the one to which the parallel start relaxed.", "Band gap (PBE): none, so it is a metal. The density of states at the Fermi level, averaged over about 0.1 eV, is 0.51 per eV per atom."]}, "run_times": {"this_calculation": ["PBE single point, 9 runs (spin-polarised): from 8 s (5 atoms, 392 k-points, light settings) to 47 s (10 atoms, 432 k-points) on 4 vCPUs (Intel Xeon), summing to 2.7 min.", "PBE single point (10 atoms, 256 k-points, spin-polarised, light settings): 34 s on 16 vCPUs (Intel Xeon).", "PBE relaxation (5 atoms, 400 k-points, spin-polarised, 5 steps): 21 s on 4 vCPUs (Intel Xeon).", "PBE single point with band energies (10 atoms, 432 k-points, bands at 179 k-points, spin-polarised): 29 s on 16 vCPUs (AMD EPYC).", "Together these used 29 vCPU-minutes."]}}